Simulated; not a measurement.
{"formula": "Tl9SmTe6", "space_group": "I4/m", "property": "band gap", "method": {"name": "HSE06, without phonons or spin–orbit coupling", "program": "Our DFT code (and our DFT code for the ground state's spin–orbit coupling)", "known_error": "We have no test on a narrow gap among heavy atoms with 4f electrons in the core, and in our tests on 56 compounds of Tl, Pb or Bi, HSE06 without spin–orbit coupling missed the measured gap by 0.5 eV on average, and was usually too wide."}, "notes": ["HSE06's band edges were sought on its k-mesh, at points where the ground state's bands lie at or near their edges, and where its own levels pointed to a narrower gap. So a place that symmetry doesn't fix is usually taken from those bands, and is only rough.", "Real 4f levels can lie within the gap, and absorb light below it.", "Coordinates of k are in the reciprocal axes of the conventional cell.", "The remaining notes are on the crystal's structure and ground state.", "Sm is calculated as trivalent, with its 4f electrons held in the core, so their moment and levels are left out. Its PAW file is pslibrary's, regenerated with an added f projector that was set by agreement with VASP.", "Sm's empty 4f level may really lie below the conduction band, and narrow the gap."], "caution": "Some of these results are doubtful; see the notes after them.", "values": {"band_gap_eV": 0.73, "gap_type": "indirect", "valence_top_at": "Γ", "conduction_bottom_at": "near k = (0, 0, 0.39)", "least_direct_gap_eV": 1.07, "least_direct_gap_at": "near k = (0, 0, 0.27)", "band_gap_with_spin_orbit_eV": null}, "structure": {"cell": {"a": 8.895, "c": 13.179}, "sites": [["Tl", "2a", 0, 0, 0], ["Tl", "16i", 0.1382, 0.3445, 0.1602], ["Sm", "2b", 0, 0, 0.5], ["Te", "4e", 0, 0, 0.2626], ["Te", "8h", 0.1748, 0.6511, 0]], "relaxed_in": "r²SCAN+rVV10", "starting_structure": "a calculated one from the Materials Project"}, "ground_state": {"method": "r²SCAN+rVV10", "program": "Our DFT code, and our DFT code for spin–orbit coupling", "energy_above_hull_meV_per_atom": 0, "band_gap_eV": 0.67, "band_gap_with_spin_orbit_eV": 0.45, "magnetic_order_without_4f_moments": "none"}, "notes_on_the_results": {"notes": ["At their nearest, the two edges' k-points lie 0.19 Å⁻¹ apart.", "The gap with spin–orbit coupling isn't calculated in HSE06, since the build that ran it can't add the coupling with 4f electrons in the core. The change that the coupling makes in the ground state's gap can't stand in for HSE06's, since that gap is closed or may be inverted.", "Spin–orbit coupling, which is left out, may narrow this gap, or close or invert one so narrow.", "The remaining notes are on the crystal's structure and ground state.", "The earlier builds can't add it with PAW files that hold 4f electrons in the core. The two runs' gaps are 0.45 eV with the coupling and 0.67 eV without it, and the gap that is given adds that change to the ground state's own."]}, "run_times": {"this_property": ["Our DFT code, HSE06 single point with band energies (16 atoms, 3×3×3 k-mesh, bands at 9 k-points): 8.0 min on 16 vCPUs (AMD EPYC)."]}}